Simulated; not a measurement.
{"formula": "BaCa3(CO3)4", "space_group": "R32", "property": "large polarons", "method": {"name": "r²SCAN, by Fröhlich's model and Feynman's solution of it, from the band masses, the Born charges and the vibrations at Γ", "program": "dft", "known_error": "In our tests on six simple semiconductors and halides, the electrons' coupling lay within 20% of the value that follows from measurements in five (listed by Devreese, arXiv:cond-mat/0004497) and was half of it in CuCl (whose measured phonon we took from memory), and holes, edges of d or f bands and compounds of Pb, Bi or Po weren't tested."}, "notes": ["Masses are in electron masses, at the polar phonons' energy from each band edge, and α is the Fröhlich coupling. The model leaves out short-range forces, which can trap a carrier whatever its α.", "Here k is in the reciprocal vectors of the cell that is given.", "The remaining notes are on the crystal's structure and ground state.", "The gap in r²SCAN is typically 20 to 30% too narrow, by our tests."], "caution": "Some of these results are doubtful; see the notes after them.", "structure": {"cell": {"a": 10.248, "c": 8.893}, "sites": [["Ba", "3a", 0, 0, 0], ["Ca", "9d", 0.5388, 0, 0], ["C", "3b", 0, 0, 0.5], ["C", "9e", 0.4599, 0, 0.5], ["O", "9e", 0.5864, 0, 0.5], ["O", "9e", 0.8742, 0, 0.5], ["O", "18f", 0.003, 0.2089, 0.8165]], "relaxed_in": "r²SCAN", "starting_structure": "a calculated one from the Alexandria database"}, "values": {"electron_frohlich_coupling": null, "electron_polaron_binding_meV": null, "electron_polaron_mass_m_e": null, "hole_frohlich_coupling": null, "hole_polaron_binding_meV": null, "hole_polaron_mass_m_e": null, "mean_longitudinal_polar_phonon_meV": null}, "ground_state": {"method": "r²SCAN", "program": "dft", "energy_above_hull_meV_per_atom": 21, "magnetic_order": "none"}, "notes_on_the_results": {"notes": ["A vibration at Γ is imaginary, at 44i cm⁻¹, so the crystal would distort. That vibration's kinetic energy is 54% O, 32% Ba and 11% Ca.", "ε∞ is 2.61. What follows is for the undistorted crystal, and leaves out any vibration that stays imaginary with the long wave's own field. By the others, 1/ε∞ − 1/ε₀, as a mean over directions, is 0.289. The longitudinal polar modes that screen most lie between 4 and 192 meV. One mean stands for them only roughly. Of all this, only ε∞ counts as a value.", "Electrons, at a point near k = (0, 0, 0.6): the conductivity mass is 1.5, and α uses ⟨√m⟩² = 1.6. Summed over the polar modes, α is 9.01, and with a mean phonon of 32 meV the length √(ħ/2mω) is 8.7 Å. The polaron is bound by 368 meV, and its mass is 120. The polaron's binding and mass are unsure, since so strongly coupled a carrier may well trap itself and hop, which a large polaron's model doesn't describe. None of these numbers for the electrons counts as a value, since the crystal would distort.", "Holes, at Γ: the conductivity mass is 3.5, and α uses ⟨√m⟩² = 3.6. Summed over the polar modes, α is 13.62, and with a mean phonon of 32 meV the length √(ħ/2mω) is 5.7 Å. The polaron is bound by 721 meV, and its mass is 2100. The polaron's binding and mass are unsure, since so strongly coupled a carrier may well trap itself and hop, which a large polaron's model doesn't describe. None of these numbers for the holes counts as a value, since the crystal would distort."]}, "run_times": {"this_property": ["r²SCAN DFPT Γ-point phonons, permittivity and Born charges with their ground state (20 atoms, 54 k-points, further k-points of its own for the field's response): 68 s on 16 vCPUs (Intel Xeon).", "r²SCAN single point with band energies, 2 runs (20 atoms, 54 k-points): 25 s (bands at 71 k-points) and 26 s (bands at 56 k-points) on 16 vCPUs (Intel Xeon).", "r²SCAN single point with band energies (20 atoms, 54 k-points, bands at 1 k-point): 14 s on 4 vCPUs (Intel Xeon).", "Together these used 33 vCPU-minutes."]}}